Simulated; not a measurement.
{"formula": "ZnGaAlO4", "space_group": "Imma", "property": "spin–orbit splittings at the band edges", "method": {"name": "r²SCAN with spin–orbit coupling", "program": "dft", "known_error": "In our tests on 11 semiconductors with no atom heavier than tellurium, r²SCAN's split-off energies were typically 5% under the measured ones (in Carrier and Wei, arXiv:cond-mat/0403409), while its gaps are usually too narrow, and its spin splittings have had only one test against measurement (Sakano et al., arXiv:1205.3005)."}, "notes": ["The bands, and so the gap, were made self-consistent with spin–orbit coupling, with no atom moved.", "The crystal has an inversion, which with time reversal keeps every level twofold, so no band's spins are split.", "Coordinates of k are in the reciprocal axes of the conventional cell.", "The remaining notes are on the crystal's structure and ground state.", "The gap in r²SCAN is typically 20 to 30% too narrow, by our tests."], "values": {"r²SCAN_gap_without_the_coupling_eV": 3.93, "r²SCAN_gap_with_the_coupling_eV": 3.92, "valence_top_at": "near k = (0.46, 0, 0)", "conduction_bottom_at": "Γ", "valence_spin_splitting_meV": 0, "valence_spin_splitting_coefficient_α_eV_Å": 0, "conduction_spin_splitting_meV": 0, "conduction_spin_splitting_coefficient_α_eV_Å": 0}, "structure": {"cell": {"a": 5.76, "b": 5.835, "c": 8.22}, "sites": [["Zn", "4e", 0, 0.25, 0.6266], ["Ga", "4a", 0, 0, 0], ["Al", "4c", 0.25, 0.25, 0.25], ["O", "8h", 0, 0.0309, 0.2414], ["O", "8i", 0.2298, 0.25, 0.0176]], "relaxed_in": "r²SCAN", "starting_structure": "a calculated one from the Alexandria database"}, "ground_state": {"method": "r²SCAN", "program": "dft", "energy_above_hull_meV_per_atom": 7, "magnetic_order": "none"}, "notes_on_the_results": {"notes": ["Without the coupling, neither edge is a threefold level that lies clear of the other bands, so no split-off energy is given."]}, "run_times": {"this_property": ["r²SCAN+SOC single point with band energies (14 atoms, 4×4×4 k-mesh, with a search for the band edges): 45 s on 16 vCPUs (AMD EPYC)."]}}